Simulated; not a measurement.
{"formula": "Bi14O20(SO4)", "space_group": "Cm", "property": "electronic permittivity and Born charges", "method": {"name": "HSE06 perturbation theory, with the ions held, on the structure from r²SCAN", "program": "dft", "known_error": "In our tests of HSE06 on 19 crystals without moments, the electronic permittivity was typically 2% from the measured one, and at worst 35% too low."}, "notes": ["Those differ slightly, which adds to the error of any difference between the runs, and can by itself fail a check.", "The indices and the reflectance, at normal incidence, hold well below the gap and above the vibrations, and the polarisability is by Clausius and Mossotti's relation. A single permittivity is a mean over directions, and the single index and the reflectance follow from the mean electronic permittivity. The principal indices are listed lowest first, and the birefringence is their spread.", "Tensors have x along a and y in the plane of a and b, and a Born tensor is that of the atom at its site's listed position, with a row for each direction of the field. An element's sites are numbered in the structure's order.", "The structure's stability wasn't tested in HSE06.", "The values leave out spin–orbit coupling.", "The remaining notes are on the crystal's structure and ground state.", "With spin–orbit coupling a gap in r²SCAN is usually too narrow, so it needn't be nearer the real one than the gap without."], "caution": "Some of these results are doubtful; see the notes after them.", "values": {"electronic_permittivity": 4.77, "refractive_index": 2.18, "principal_refractive_indices": [2.173, 2.177, 2.2], "birefringence": 0.027, "reflectance_below_the_gap": 0.138, "electronic_polarisability_Å3_per_formula_unit": 87.1, "electronic_permittivity_tensor": [[4.74, 0, 0], [0, 4.84, 0], [0, 0, 4.72]], "born_charges_e": [{"site": "Bi1", "mean": 3.81, "tensor": [[4.09, 0, -0.24], [0, 4.67, 0], [-0.38, 0, 2.68]]}, {"site": "Bi2", "mean": 4.12, "tensor": [[3.81, 0, -0.42], [0, 4.81, 0], [-0.54, 0, 3.73]]}, {"site": "Bi3", "mean": 4.16, "tensor": [[3.93, 0, 0.45], [0, 4.65, 0], [0.18, 0, 3.88]]}, {"site": "Bi4", "mean": 3.81, "tensor": [[2.64, 0, 0.45], [0, 4.78, 0], [0.34, 0, 4.02]]}, {"site": "Bi5", "mean": 4.4, "tensor": [[4.38, -0.13, 0.28], [-0.1, 4.43, 0.11], [-0.29, 0.09, 4.38]]}, {"site": "Bi6", "mean": 3.99, "tensor": [[3.73, -0.63, 0.49], [-0.37, 4.07, 1.18], [0.57, 0.92, 4.17]]}, {"site": "Bi7", "mean": 3.93, "tensor": [[4.02, 0.93, -0.59], [1.17, 4.07, 0.37], [-0.5, 0.52, 3.71]]}, {"site": "Bi8", "mean": 4.08, "tensor": [[4.39, 0.96, -0.44], [1.19, 3.82, 0.26], [-0.35, 0.58, 4.03]]}, {"site": "Bi9", "mean": 3.98, "tensor": [[3.99, -0.54, 0.4], [-0.32, 3.71, 1.21], [0.54, 1.04, 4.23]]}, {"site": "S", "mean": 4.39, "tensor": [[4.18, 0, -0.45], [0, 4.85, 0], [0.28, 0, 4.12]]}, {"site": "O1", "mean": -2.09, "tensor": [[-1.65, 0, -0.62], [0, -1.73, 0], [-0.92, 0, -2.89]]}, {"site": "O2", "mean": -2.14, "tensor": [[-2.52, 0, 1.06], [0, -1.65, 0], [0.83, 0, -2.24]]}, {"site": "O3", "mean": -2.66, "tensor": [[-4.03, -0.02, 0.45], [0.01, -2.32, 0.06], [0.06, 0.05, -1.63]]}, {"site": "O4", "mean": -2.66, "tensor": [[-1.62, 0.04, -0.08], [0.01, -2.32, 0.03], [-0.45, 0.07, -4.03]]}, {"site": "O5", "mean": -2.01, "tensor": [[-1.98, 0.89, 0.12], [0.99, -2.61, 0.09], [-0.15, 0.1, -1.42]]}, {"site": "O6", "mean": -2.62, "tensor": [[-2.55, 0.74, -0.32], [0.73, -2.68, 0.58], [-0.26, 0.36, -2.63]]}, {"site": "O7", "mean": -2.62, "tensor": [[-2.24, 0.12, -0.02], [-0.05, -3.03, 0.25], [0.37, 0.33, -2.59]]}, {"site": "O8", "mean": -2.68, "tensor": [[-2.71, -0.27, -0.35], [-0.37, -3.07, -0.05], [0.03, 0.12, -2.27]]}, {"site": "O9", "mean": -2.61, "tensor": [[-2.57, -0.47, 0.23], [-0.71, -2.68, 0.62], [0.24, 0.64, -2.58]]}, {"site": "O10", "mean": -2.62, "tensor": [[-2.55, -0.34, 0.2], [-0.61, -2.72, 0.66], [0.3, 0.69, -2.58]]}, {"site": "O11", "mean": -2.63, "tensor": [[-2.59, -0.39, -0.33], [-0.24, -3.04, -0.1], [-0.08, 0.03, -2.25]]}, {"site": "O12", "mean": -2.68, "tensor": [[-2.25, 0.03, 0.06], [-0.06, -3.1, 0.34], [0.28, 0.35, -2.68]]}, {"site": "O13", "mean": -2.63, "tensor": [[-2.67, 0.59, -0.21], [0.54, -2.73, 0.72], [-0.19, 0.51, -2.5]]}]}, "structure": {"cell": {"a": 12.327, "b": 17.25, "c": 8.71, "beta": 134.94}, "sites": [["Bi", "2a", 0, 0, 0], ["Bi", "2a", 0.1094, 0, 0.682], ["Bi", "2a", 0.3404, 0, 0.5667], ["Bi", "2a", 0.7677, 0, 0.106], ["Bi", "4b", 0.0534, 0.1566, 0.3427], ["Bi", "4b", 0.1584, 0.3317, 0.7384], ["Bi", "4b", 0.2538, 0.169, 0.14], ["Bi", "4b", 0.3504, 0.3288, 0.5257], ["Bi", "4b", 0.4469, 0.1702, 0.9328], ["S", "2a", 0.5144, 0, 0.3302], ["O", "2a", 0.3479, 0, 0.1238], ["O", "2a", 0.5294, 0, 0.5165], ["O", "4b", 0.0499, 0.3778, 0.8315], ["O", "4b", 0.0508, 0.1225, 0.8353], ["O", "4b", 0.088, 0.4295, 0.3417], ["O", "4b", 0.1309, 0.2449, 0.1596], ["O", "4b", 0.176, 0.0773, 0.2791], ["O", "4b", 0.2311, 0.0787, 0.6422], ["O", "4b", 0.304, 0.2434, 0.6623], ["O", "4b", 0.2991, 0.2556, 0.0043], ["O", "4b", 0.3718, 0.423, 0.0338], ["O", "4b", 0.427, 0.4219, 0.3909], ["O", "4b", 0.4803, 0.256, 0.5119]], "relaxed_in": "r²SCAN", "starting_structure": "a calculated one from the Materials Project"}, "ground_state": {"method": "r²SCAN", "program": "dft", "energy_above_hull_meV_per_atom": 0, "magnetic_order": "none"}, "notes_on_the_results": {"notes": ["The field's k-mesh was a little too coarse. So HSE06's response is corrected by two thirds of the change that r²SCAN shows from that mesh to a converged one, since HSE06's electronic permittivity changed by about that share in our tests. Uncorrected, the mean electronic permittivity is 4.71.", "The remaining notes are on the crystal's structure and ground state.", "The ground state's band edges weren't searched for again with spin–orbit coupling, so its gap with that may be too wide.", "Without spin–orbit coupling, a wide gap in r²SCAN of an oxide of Bi is typically within about 10% of the measured edge of absorption."]}, "run_times": {"this_property": ["HSE06 single point (39 atoms, 6 k-points): 50 s on 16 vCPUs (AMD EPYC).", "HSE06 DFPT permittivity and Born charges with their ground state (39 atoms, 6 k-points): 25 min on 32 vCPUs (Intel Xeon).", "r²SCAN DFPT permittivity and Born charges with their ground state (39 atoms, 6 k-points): 5.2 min on 16 vCPUs (Intel Xeon).", "r²SCAN DFPT permittivity and Born charges with their ground state (39 atoms, 16 k-points, further k-points of its own for the field's response): 5 s on one H100 GPU.", "Together these used 15 vCPU-hours and 5 s of an H100."]}}